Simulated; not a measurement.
{"formula": "TmAu2", "space_group": "I4/mmm", "property": "plasma frequency and Fermi velocity", "method": {"name": "r²SCAN", "program": "Our DFT code and BoltzTraP2 26.3.1", "known_error": "In our tests on 28 metals, its plasma frequencies missed the measured ones by 13% in the median and were mostly too high, most of all in the magnets Fe and FeSn, at 1.7 and 2.6 times the measured."}, "notes": ["BoltzTraP2 interpolated the bands from 330 irreducible k-points. The sums over the Fermi surface are at 300 K, without spin–orbit coupling. The plasma frequency is Drude's, unscreened. All electrons are taken to have one mean free path λ, which isn't calculated. Correlations that make electrons heavier are left out.", "The remaining notes are on the crystal's structure and ground state.", "Tm is calculated as trivalent, with its 4f electrons held in the core, so their moment and levels are left out. Its PAW file is pslibrary's, regenerated with an added f projector that was set by agreement with VASP.", "The ground state's values with spin–orbit coupling are our DFT code's without it, plus the changes that VASP finds in r²SCAN, since our DFT code can't add it with our PAW files that hold 4f electrons in the core."], "structure": {"cell": {"a": 3.67, "c": 8.91}, "sites": [["Tm", "2a", 0, 0, 0], ["Au", "4e", 0, 0, 0.3356]], "relaxed_in": "r²SCAN", "starting_structure": "a measured one from the Crystallography Open Database"}, "values": {"plasma_frequency_eV": 5.2, "rms_fermi_velocity_1e5_m_per_s": 8.1, "resistivity_times_mean_free_path_1e-16_ohm_m2": 15.5, "lowest_plasma_frequency_eV": 5.14, "highest_plasma_frequency_eV": 5.33, "resistivity_times_mean_free_path_along_best_axis_1e-16_ohm_m2": 13.8, "resistivity_times_mean_free_path_along_worst_axis_1e-16_ohm_m2": 16.5}, "ground_state": {"method": "r²SCAN", "program": "our DFT code", "energy_above_hull_meV_per_atom": 0, "magnetic_order_without_4f_moments": "none"}, "notes_on_the_results": {"notes": ["The plasma frequency is 5.14 eV in the ab plane and 5.33 along c, with a root mean square of 5.20.", "The resistivity times λ is 16.5 × 10⁻¹⁶ Ω m² in the ab plane and 13.8 along c, with a harmonic mean of 15.5."]}, "run_times": {"this_property": ["Our DFT code, r²SCAN single point with band energies, 3 runs (3 atoms, 864 k-points): from 8 s (bands at 330 k-points) to 9 s (bands at 320 k-points) on 4 vCPUs (AMD EPYC), summing to 26 s.", "BoltzTraP2, band interpolation and Boltzmann transport, 2 runs (3 atoms, 3 bands): 8 s (117 irreducible k-points) and 9 s (330 irreducible k-points) on 4 vCPUs (AMD EPYC).", "Together these used 2.9 vCPU-minutes."]}}